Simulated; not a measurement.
{"material": "amorphous Al₀.₅Ga₀.₅O₀.₉₁N₀.₃₉ on monolayer WS₂", "family": "amorphous insulators on monolayer channels", "design": {"channel": "WS2", "host": "Al", "guest": "Ga", "share": 0.5, "nitrogen": 0.3}, "what": "one periodic stack of amorphous Al₀.₅Ga₀.₅O₀.₉₁N₀.₃₉ and monolayer WS₂, with two interfaces", "formula": "Al31Ga31W12H8N26O58S24", "method": "A stack is periodic, with one perfect trigonal prismatic sheet of 12 formula units between the two faces of a film of the insulator. The film was melted and quenched alone by the learned potential PET-MAD, with every mass set to 25 u, and four hydrogens on each face, which extra anions balance (two H₂O in an oxide). Restraints kept it within 21 Å, the anions apart, and each hydrogen on an anion near its face. That potential, with D3's dispersion, laid the sheet on the film and set the stack's height. Then r²SCAN+rVV10 relaxed its atoms for up to about eight steps at Γ, and r²SCAN at one other k-point lined up the sheet and the film's middle by the potentials at their atoms. The insulator's edges are medians over 6 cells of the glass alone, which PET-MAD quenched and r²SCAN relaxed. They are from PBE0 with 1/ε∞ of exact exchange, in one snapshot of PET-MAD's zero-point and 300 K vibrations. The sheet is cut from the 2H crystal, as r²SCAN+rVV10 relaxes that. Its edges are the free sheet's in HSE06, each moved as spin–orbit coupling moves r²SCAN's. The code is our DFT code, but for the crystal, the spin–orbit shifts and the glass's ε∞, which are VASP's.", "check_against_measurements": {"summary": "This method failed its check, against 20 barriers for holes by photoemission on MoS₂ and WS₂ of one or more layers. A change of insulator was 1.31 eV off (root mean square), where 0.5 was allowed and predicting no change gives 1.28. The values were 1.0 eV off, and the worst, one each of TiO₂ and ZnO, 2.5 eV. Three changes of channel on silica were 0.95 eV off, against 0.57. Six conduction edges by internal photoemission were from 0.4 eV too low to 1.4 eV too high. These figures are from before hydrogen was tethered to the anions in the melt. The channel's gap, which the barrier for electrons subtracts, is unchecked, as are the density, the permittivity and the bonds.", "properties": {}}, "caveats": ["The barriers rest on the dipoles of the film's faces, which the potential and the assumed amount of hydrogen set, and the standard errors leave that out. The potential feels no long-range field, and nothing keeps a film unpolarised. So a stack's barriers are for the film's middle, between faces whose own can differ by 2 eV. An insulator that is grown on a sheet may meet it quite differently, and its screening of the sheet's gap isn't included.", "A stack has a gap if r²SCAN gives it over 0.3 eV at its one k-point. The others are averaged in, and the mean is unsound if they are the majority.", "By our own rule, a cell is partly crystallised if its cations' strongest Bragg peak is over half a perfect crystal's. Glassy ones have 0.15 to 0.4 of it, and some lie between.", "The hybrid's gaps of these glasses can miss those of real films by about 2 eV either way. Silica's is 9.9 eV against a measured 8.9 (Afanas'ev and Stesmans, 2000).", "The quick quench leaves defects in some films, such as molecules of water, or silicon with under four anions."], "against_photoemission": "This very pair wasn't compared. In the check's Al₂O₃ on monolayer WS₂, the barrier for holes is 0.32 eV above one group's measured value. Nitrogen moves the valence edge, and this design may miss by another amount.", "this_stack": {"electron_barrier_ev": 0.181, "hole_barrier_ev": 2.008, "r2scan_gap_at_one_k_point_ev": 1.719}, "mean_of_all_stacks": {"electron_barrier_ev": 0.538, "hole_barrier_ev": 1.65, "percent_with_a_gap": 100.0}, "partly_crystallised": false, "strongest_bragg_peak_of_the_cations": 0.224, "closest_pair_across_without_hydrogen": {"atoms": "S–O", "angstrom": 2.85}, "hydrogens_on_no_anion": 0, "oxygens_with_two_or_more_hydrogens": 0, "quench_ps": 15.3, "structure_from_learned_potential": {"lattice_angstrom": [[10.97, 0.0, 0.0], [-5.485, 9.5, 0.0], [0.0, 0.0, 26.258]], "sites_fractional": [["W", 0.1549, 0.6385, 0.0676], ["S", 0.8207, 0.3063, 0.0072], ["S", 0.8235, 0.3073, 0.1264], ["W", 0.322, 0.9728, 0.0682], ["S", 0.9906, 0.6409, 0.0077], ["S", 0.9894, 0.6399, 0.1271], ["W", 0.1554, 0.1393, 0.0674], ["S", 0.8234, 0.8068, 0.0076], ["S", 0.8223, 0.8073, 0.1267], ["W", 0.3219, 0.4729, 0.0668], ["S", 0.9893, 0.1387, 0.0071], ["S", 0.9893, 0.1406, 0.1264], ["W", 0.4899, 0.8059, 0.0682], ["S", 0.1561, 0.474, 0.007], ["S", 0.1534, 0.4697, 0.1253], ["W", 0.4894, 0.3065, 0.0673], ["S", 0.1564, 0.9726, 0.0087], ["S", 0.1554, 0.9738, 0.1273], ["W", 0.6562, 0.6399, 0.067], ["S", 0.3223, 0.3057, 0.0074], ["S", 0.3226, 0.3075, 0.1262], ["W", 0.823, 0.9734, 0.0672], ["S", 0.4892, 0.6408, 0.0077], ["S", 0.4886, 0.6383, 0.1266], ["W", 0.6557, 0.1403, 0.0675], ["S", 0.3241, 0.8059, 0.0095], ["S", 0.3222, 0.8059, 0.1272], ["W", 0.8231, 0.474, 0.0671], ["S", 0.4873, 0.1378, 0.0087], ["S", 0.4892, 0.1407, 0.1272], ["W", 0.9893, 0.8062, 0.0676], ["S", 0.6557, 0.4726, 0.0076], ["S", 0.656, 0.4737, 0.1266], ["W", 0.9882, 0.3057, 0.0661], ["S", 0.6546, 0.9729, 0.0083], ["S", 0.657, 0.9741, 0.127], ["Al", 0.1264, 0.2019, 0.627], ["O", 0.1537, 0.3699, 0.2891], ["Ga", 0.2787, 0.1172, 0.3448], ["O", 0.2641, 0.443, 0.3985], ["O", 0.6925, 0.2616, 0.668], ["Al", 0.7792, 0.9437, 0.7475], ["O", 0.6257, 0.834, 0.7955], ["O", 0.6382, 0.7238, 0.5899], ["N", 0.9779, 0.4834, 0.2543], ["Ga", 0.137, 0.9005, 0.8798], ["O", 0.2218, 0.0253, 0.7167], ["Al", 0.1517, 0.605, 0.5246], ["O", 0.7577, 0.7984, 0.3291], ["Al", 0.0549, 0.6525, 0.6278], ["N", 0.7264, 0.5393, 0.3159], ["N", 0.417, 0.3861, 0.8461], ["O", 1.0, 0.5979, 0.4982], ["Ga", 0.5653, 0.5401, 0.6134], ["N", 0.9147, 0.9769, 0.5601], ["O", 0.2754, 0.5892, 0.2153], ["Al", 0.0373, 0.3496, 0.566], ["N", 0.9072, 0.3031, 0.7493], ["O", 0.3091, 0.7632, 0.5145], ["Ga", 0.764, 0.4429, 0.6479], ["Ga", 0.3103, 0.4108, 0.3297], ["Al", 0.1428, 0.1356, 0.7266], ["O", 0.9785, 0.7279, 0.5877], ["Ga", 0.5924, 0.1085, 0.6209], ["O", 0.683, 0.7885, 0.7011], ["O", 0.4449, 0.8064, 0.6631], ["Ga", 0.5839, 0.3823, 0.3534], ["N", 0.4519, 0.5886, 0.3109], ["Al", 0.7042, 0.1981, 0.5063], ["O", 0.1756, 0.1454, 0.2313], ["O", 0.7225, 0.5808, 0.7786], ["Ga", 0.4232, 0.017, 0.882], ["O", 0.4464, 0.5763, 0.6505], ["O", 0.437, 0.0454, 0.6637], ["N", 0.1124, 0.0716, 0.888], ["Al", 0.7058, 0.9869, 0.8454], ["O", 0.7717, 0.926, 0.897], ["Ga", 0.6611, 0.9347, 0.4263], ["Al", 0.6181, 0.6214, 0.3314], ["N", 0.365, 0.8508, 0.7575], ["Ga", 0.2813, 0.718, 0.7012], ["O", 0.3034, 0.9702, 0.3312], ["Ga", 0.5918, 0.422, 0.8152], ["N", 0.5731, 0.5285, 0.399], ["N", 0.8013, 0.062, 0.3719], ["Ga", 0.749, 0.8032, 0.5331], ["Al", 0.9073, 0.8089, 0.4555], ["N", 0.6503, 0.0985, 0.4462], ["Ga", 0.0935, 0.3569, 0.4373], ["O", 0.3265, 0.2084, 0.5146], ["N", 0.9621, 0.7927, 0.8483], ["N", 0.1984, 0.5304, 0.7129], ["Ga", 0.9748, 0.0688, 0.3885], ["N", 0.9571, 0.0472, 0.7111], ["N", 0.2998, 0.0354, 0.8315], ["O", 0.1112, 0.3799, 0.8281], ["Ga", 0.0648, 0.9277, 0.5659], ["Ga", 0.9836, 0.5598, 0.4268], ["Al", 0.8426, 0.0807, 0.5911], ["O", 0.5192, 0.9291, 0.8557], ["O", 0.3416, 0.1555, 0.4131], ["Al", 0.3008, 0.4376, 0.8029], ["Ga", 0.2654, 0.1854, 0.8429], ["O", 0.1067, 0.6014, 0.8955], ["O", 0.432, 0.5018, 0.7491], ["N", 0.9722, 0.2331, 0.628], ["Ga", 0.2888, 0.9669, 0.7687], ["N", 0.6214, 0.3219, 0.4788], ["Ga", 0.9062, 0.1809, 0.695], ["O", 0.5706, 0.8996, 0.3024], ["Al", 0.3363, 0.3721, 0.533], ["Ga", 0.5093, 0.9578, 0.7084], ["Ga", 0.6662, 0.5105, 0.4571], ["Ga", 0.1789, 0.7879, 0.3402], ["Ga", 0.8765, 0.55, 0.2827], ["O", 0.4807, 0.3886, 0.5733], ["O", 0.7668, 0.4479, 0.5788], ["O", 0.7908, 0.1925, 0.8501], ["O", 0.8768, 0.0602, 0.2659], ["Al", 0.7744, 0.2162, 0.395], ["Al", 0.6929, 0.2759, 0.8564], ["O", 0.19, 0.3195, 0.5728], ["Ga", 0.9305, 0.9453, 0.8543], ["Ga", 0.062, 0.1738, 0.273], ["O", 0.244, 0.6772, 0.3118], ["Al", 0.8731, 0.5968, 0.5416], ["O", 0.4197, 0.5102, 0.491], ["Ga", 0.0194, 0.4884, 0.7318], ["O", 0.971, 0.8956, 0.3944], ["Al", 0.8842, 0.6177, 0.8219], ["O", 0.6134, 0.2662, 0.7905], ["O", 0.6563, 0.5204, 0.6697], ["O", 0.8739, 0.6448, 0.4135], ["O", 0.9406, 0.5425, 0.6769], ["Al", 0.8796, 0.7408, 0.3543], ["O", 0.1818, 0.7889, 0.6648], ["Al", 0.5088, 0.268, 0.5358], ["Al", 0.1618, 0.5297, 0.2665], ["O", 0.3778, 0.9849, 0.4658], ["O", 0.2324, 0.2845, 0.6813], ["Al", 0.2529, 0.9764, 0.6484], ["Al", 0.9142, 0.0733, 0.4985], ["Ga", 0.2024, 0.1063, 0.4626], ["Al", 0.3168, 0.4675, 0.6942], ["O", 0.6707, 0.9827, 0.6169], ["Al", 0.9434, 0.2318, 0.81], ["N", 0.0633, 0.1677, 0.4513], ["Ga", 0.4254, 0.7285, 0.3357], ["N", 0.8641, 0.1978, 0.5327], ["O", 0.5551, 0.194, 0.8975], ["O", 0.2677, 0.883, 0.9161], ["O", 0.621, 0.2429, 0.3741], ["Al", 0.5886, 0.7916, 0.6437], ["O", 0.4022, 0.3007, 0.3228], ["Al", 0.4516, 0.7934, 0.8077], ["N", 0.469, 0.761, 0.4105], ["O", 0.1518, 0.0548, 0.6229], ["Al", 0.5101, 0.1542, 0.4326], ["O", 0.1642, 0.7201, 0.4086], ["O", 0.0196, 0.5811, 0.795], ["N", 0.9433, 0.3787, 0.4099], ["Ga", 0.6234, 0.6111, 0.7266], ["N", 0.5426, 0.1202, 0.5538], ["Al", 0.1386, 0.5535, 0.8378], ["Al", 0.4321, 0.56, 0.4273], ["O", 0.0739, 0.9237, 0.4907], ["O", 0.1321, 0.4453, 0.5029], ["Al", 0.759, 0.9606, 0.3119], ["O", 0.323, 0.6164, 0.8217], ["Ga", 0.3386, 0.8056, 0.4424], ["N", 0.7819, 0.8999, 0.4682], ["O", 0.2146, 0.2433, 0.7822], ["O", 0.0027, 0.729, 0.3145], ["O", 0.0906, 0.5408, 0.587], ["N", 0.8761, 0.0401, 0.8096], ["Ga", 0.7116, 0.229, 0.7403], ["N", 0.7818, 0.6632, 0.5032], ["O", 0.1181, 0.1367, 0.339], ["N", 0.6944, 0.0529, 0.725], ["Al", 0.3718, 0.9504, 0.5326], ["O", 0.2492, 0.9325, 0.5779], ["O", 0.7569, 0.461, 0.856], ["H", 0.2545, 0.2319, 0.2194], ["H", 0.9245, 0.4066, 0.2281], ["H", 0.5437, 0.9707, 0.2993], ["H", 0.3254, 0.6881, 0.2083], ["H", 0.4415, 0.4195, 0.8829], ["H", 0.1016, 0.1099, 0.9219], ["H", 0.1745, 0.6913, 0.9105], ["H", 0.7285, 0.8658, 0.926]]}, "structure_after_r2scan": {"lattice_angstrom": [[10.97, 0.0, 0.0], [-5.485, 9.5, 0.0], [0.0, 0.0, 26.258]], "sites_fractional": [["W", 0.1084, 0.5873, 0.0693], ["S", 0.7749, 0.254, 0.0089], ["S", 0.7754, 0.2547, 0.1285], ["W", 0.2748, 0.9204, 0.0688], ["S", 0.9425, 0.5877, 0.0089], ["S", 0.9411, 0.5878, 0.1286], ["W", 0.108, 0.0871, 0.0689], ["S", 0.7751, 0.7545, 0.0088], ["S", 0.7747, 0.7538, 0.1284], ["W", 0.2745, 0.4209, 0.0692], ["S", 0.9419, 0.0877, 0.009], ["S", 0.9419, 0.0877, 0.1287], ["W", 0.4411, 0.7538, 0.0694], ["S", 0.1086, 0.4213, 0.0091], ["S", 0.1073, 0.4198, 0.1288], ["W", 0.4423, 0.2542, 0.0688], ["S", 0.1083, 0.9204, 0.0091], ["S", 0.1079, 0.9204, 0.1287], ["W", 0.6086, 0.5872, 0.0683], ["S", 0.2753, 0.2546, 0.0093], ["S", 0.275, 0.2538, 0.1287], ["W", 0.7751, 0.921, 0.0689], ["S", 0.4409, 0.5874, 0.0091], ["S", 0.4433, 0.5871, 0.1281], ["W", 0.6083, 0.0878, 0.069], ["S", 0.2749, 0.7531, 0.0098], ["S", 0.2748, 0.7551, 0.1289], ["W", 0.7751, 0.421, 0.0685], ["S", 0.4412, 0.0869, 0.0095], ["S", 0.4415, 0.0874, 0.1288], ["W", 0.9416, 0.7541, 0.0687], ["S", 0.6083, 0.4202, 0.0086], ["S", 0.6089, 0.4212, 0.1284], ["W", 0.9418, 0.2543, 0.0687], ["S", 0.6073, 0.9204, 0.0093], ["S", 0.6087, 0.9212, 0.1288], ["Al", 0.1348, 0.2143, 0.6267], ["O", 0.1692, 0.3784, 0.2868], ["Ga", 0.2892, 0.1304, 0.3378], ["O", 0.2761, 0.4606, 0.3979], ["O", 0.7027, 0.2755, 0.6672], ["Al", 0.7912, 0.9581, 0.7465], ["O", 0.6367, 0.8492, 0.7941], ["O", 0.6468, 0.7355, 0.5886], ["N", 0.9897, 0.4927, 0.2556], ["Ga", 0.1505, 0.915, 0.8794], ["O", 0.2322, 0.0392, 0.716], ["Al", 0.1626, 0.6192, 0.5238], ["O", 0.7685, 0.8133, 0.3274], ["Al", 0.0641, 0.6669, 0.627], ["N", 0.7417, 0.5568, 0.3155], ["N", 0.4291, 0.4013, 0.8458], ["O", 0.0099, 0.6102, 0.4974], ["Ga", 0.5739, 0.5516, 0.6126], ["N", 0.9244, 0.9901, 0.5595], ["O", 0.2857, 0.598, 0.2137], ["Al", 0.0473, 0.3634, 0.5659], ["N", 0.9172, 0.3178, 0.7487], ["O", 0.3213, 0.7765, 0.5131], ["Ga", 0.773, 0.4567, 0.6476], ["Ga", 0.3232, 0.4227, 0.3301], ["Al", 0.1538, 0.1498, 0.7263], ["O", 0.989, 0.7423, 0.5863], ["Ga", 0.602, 0.1218, 0.6203], ["O", 0.6939, 0.8022, 0.6998], ["O", 0.4552, 0.8196, 0.6627], ["Ga", 0.5986, 0.4001, 0.3536], ["N", 0.4621, 0.6012, 0.3074], ["Al", 0.7124, 0.2114, 0.5053], ["O", 0.2013, 0.1181, 0.2602], ["O", 0.7335, 0.5953, 0.778], ["Ga", 0.4359, 0.0315, 0.8821], ["O", 0.4544, 0.5894, 0.6487], ["O", 0.4473, 0.0585, 0.6631], ["N", 0.1249, 0.0851, 0.8879], ["Al", 0.7174, 0.0011, 0.8441], ["O", 0.7808, 0.9368, 0.8956], ["Ga", 0.6714, 0.9495, 0.4253], ["Al", 0.6295, 0.6361, 0.3292], ["N", 0.3759, 0.8653, 0.7569], ["Ga", 0.2909, 0.7326, 0.7007], ["O", 0.3202, 0.9826, 0.3326], ["Ga", 0.6037, 0.4364, 0.8149], ["N", 0.5849, 0.5464, 0.3973], ["N", 0.8112, 0.0772, 0.371], ["Ga", 0.7605, 0.8171, 0.5325], ["Al", 0.9169, 0.8196, 0.4535], ["N", 0.6584, 0.1124, 0.4451], ["Ga", 0.1043, 0.3714, 0.4367], ["O", 0.3323, 0.2192, 0.5132], ["N", 0.9755, 0.8085, 0.8476], ["N", 0.2075, 0.5445, 0.7115], ["Ga", 0.9831, 0.0843, 0.3902], ["N", 0.9686, 0.0622, 0.7098], ["N", 0.3132, 0.0499, 0.8314], ["O", 0.1222, 0.3942, 0.8268], ["Ga", 0.076, 0.9423, 0.5647], ["Ga", 0.9925, 0.574, 0.4257], ["Al", 0.8517, 0.0941, 0.5904], ["O", 0.5313, 0.9438, 0.855], ["O", 0.3508, 0.1674, 0.4099], ["Al", 0.3126, 0.4514, 0.8023], ["Ga", 0.2783, 0.2, 0.8428], ["O", 0.1181, 0.6164, 0.8942], ["O", 0.4421, 0.5163, 0.7478], ["N", 0.9811, 0.2473, 0.6271], ["Ga", 0.3013, 0.983, 0.7681], ["N", 0.6246, 0.3332, 0.4784], ["Ga", 0.9159, 0.1952, 0.6944], ["O", 0.5834, 0.9128, 0.301], ["Al", 0.3439, 0.3832, 0.5317], ["Ga", 0.5205, 0.9709, 0.7078], ["Ga", 0.6557, 0.5195, 0.4607], ["Ga", 0.1921, 0.8004, 0.3388], ["Ga", 0.8924, 0.5648, 0.2838], ["O", 0.4875, 0.399, 0.5726], ["O", 0.777, 0.4643, 0.5786], ["O", 0.8007, 0.206, 0.8488], ["O", 0.8959, 0.0747, 0.2657], ["Al", 0.784, 0.2307, 0.3943], ["Al", 0.7035, 0.2898, 0.8565], ["O", 0.1994, 0.3325, 0.5723], ["Ga", 0.9426, 0.9604, 0.854], ["Ga", 0.0789, 0.1824, 0.2782], ["O", 0.2544, 0.6864, 0.3109], ["Al", 0.883, 0.6108, 0.5404], ["O", 0.4429, 0.5191, 0.4886], ["Ga", 0.0291, 0.5028, 0.731], ["O", 0.9785, 0.9115, 0.3927], ["Al", 0.8965, 0.6332, 0.8217], ["O", 0.6229, 0.2802, 0.7903], ["O", 0.6641, 0.5326, 0.6693], ["O", 0.8914, 0.665, 0.4114], ["O", 0.9499, 0.5573, 0.6762], ["Al", 0.8916, 0.756, 0.3526], ["O", 0.1915, 0.803, 0.664], ["Al", 0.5125, 0.276, 0.5354], ["Al", 0.1741, 0.5389, 0.2655], ["O", 0.3867, 0.9986, 0.4649], ["O", 0.2416, 0.2983, 0.6808], ["Al", 0.2632, 0.9903, 0.6478], ["Al", 0.9243, 0.0872, 0.4981], ["Ga", 0.2125, 0.1175, 0.4596], ["Al", 0.3262, 0.4815, 0.693], ["O", 0.6797, 0.9952, 0.6157], ["Al", 0.9541, 0.2457, 0.8092], ["N", 0.0745, 0.1834, 0.4522], ["Ga", 0.4372, 0.7416, 0.3342], ["N", 0.8736, 0.2118, 0.5318], ["O", 0.5664, 0.2088, 0.8981], ["O", 0.2809, 0.8984, 0.9167], ["O", 0.6343, 0.2602, 0.3737], ["Al", 0.5974, 0.8032, 0.6427], ["O", 0.4195, 0.3185, 0.3223], ["Al", 0.4631, 0.808, 0.8072], ["N", 0.4798, 0.7754, 0.4091], ["O", 0.1639, 0.0696, 0.6215], ["Al", 0.5168, 0.1679, 0.4308], ["O", 0.1758, 0.7314, 0.4072], ["O", 0.0312, 0.5963, 0.7942], ["N", 0.9534, 0.3923, 0.4097], ["Ga", 0.634, 0.6253, 0.7262], ["N", 0.5519, 0.1317, 0.5529], ["Al", 0.1507, 0.5681, 0.8366], ["Al", 0.4442, 0.5776, 0.4258], ["O", 0.0823, 0.9361, 0.489], ["O", 0.1484, 0.4615, 0.5022], ["Al", 0.7718, 0.9758, 0.3109], ["O", 0.335, 0.6305, 0.8208], ["Ga", 0.3493, 0.8209, 0.4408], ["N", 0.7913, 0.914, 0.4676], ["O", 0.227, 0.2567, 0.7819], ["O", 0.0171, 0.7462, 0.3126], ["O", 0.1004, 0.555, 0.5862], ["N", 0.8879, 0.0544, 0.8086], ["Ga", 0.7215, 0.2429, 0.74], ["N", 0.7902, 0.6758, 0.5018], ["O", 0.1355, 0.1661, 0.3454], ["N", 0.7059, 0.0678, 0.7237], ["Al", 0.3812, 0.9624, 0.5316], ["O", 0.2596, 0.945, 0.577], ["O", 0.7689, 0.4754, 0.8553], ["H", 0.2566, 0.1462, 0.2295], ["H", 0.9278, 0.3992, 0.2379], ["H", 0.5516, 0.9784, 0.2931], ["H", 0.3785, 0.6154, 0.2226], ["H", 0.4543, 0.4379, 0.8822], ["H", 0.1166, 0.1243, 0.922], ["H", 0.1858, 0.7046, 0.9103], ["H", 0.7347, 0.8754, 0.924]]}, "definitions": "The barrier for holes is the channel's valence edge less the insulator's, and that for electrons is the insulator's conduction edge less the channel's. By our own rule, the glass's valence edge passes over one filled level for every 20 anions, which in oxides usually puts it 0.2 to 0.7 eV under the highest, and with nitrogen can put it further. Its conduction edge passes over up to as many empty levels that are spread over fewer than ten atoms.", "run_times": ["r²SCAN and HSE06 on the channel in our DFT code, 2 runs (3 to 12 atoms): 22 to 28 s each on 16 vCPUs (AMD EPYC, Intel Xeon).", "melt, quench and vibrations of the glass with PET-MAD, 6 runs (129 atoms): 1,003 to 2,839 s each on 4 vCPUs (AMD EPYC, Intel Xeon).", "r²SCAN relaxation of the glass in our DFT code, 6 runs (129 atoms): 113 to 293 s each on 16 vCPUs (AMD EPYC, Intel Xeon).", "levels of the glass in our DFT code, once with HSE06 and twice with dielectric-dependent PBE0, 6 runs (129 atoms): 234 to 451 s each on 16 vCPUs (AMD EPYC).", "melt and quench of the film with PET-MAD, 16 runs (154 atoms): 1,710 to 3,673 s each on 4 vCPUs (AMD EPYC, Intel Xeon).", "relaxation of the sheet on the film with PET-MAD and D3, 16 runs (190 atoms): 431 to 1,202 s each on 4 vCPUs (AMD EPYC, Intel Xeon).", "r²SCAN+rVV10 relaxation of the stack in our DFT code, 16 runs (190 atoms): 59 to 179 s each on 16 vCPUs (AMD EPYC, Intel Xeon)."]}